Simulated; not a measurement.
{"formula": "RbBaPaS4", "space_group": "I4mm", "property": "orbital make-up of the electronic states", "method": {"name": "r²SCAN+rVV10, with Löwdin's projections of the states", "program": "our DFT code", "known_error": "In our tests on 61 crystals, our DFT code and VASP agreed within 0.05 eV on a centre and 1 point on a share nine times in ten, but another choice of orbitals often changes a share by 10 to 60% of itself, and typically moves a centre by 0.1 eV, or by 0.3 for an early metal's d and 0.7 for a metal's p."}, "notes": ["Our DFT code projects the states on free atoms' orbitals, made orthogonal by Löwdin's method, and our own script averages over energy, so counts and shares are approximate.", "A shell's centre is the mean energy of the middle 80% of its filled states, over all its element's atoms, and its marks are the means around their 10% and 90% points. Its count includes its share of the bonds, so a formally empty shell has one too.", "Energies are from the valence-band top, and states are counted down to −12 eV, or −17 for Rb 4p, Ba 5p, Pa 6d and S 3p. A shell may have gaps between its marks, so its centre is a mean and needn't be a level. Weight in a distant band can pull a mark far out, and the centre too.", "In reality the 5f states of Pa are much changed by spin–orbit coupling and by correlation, which are left out, so their figures are only a rough guide.", "The shares of the highest filled and the lowest empty state are means over any states that are degenerate with them. Those within 0.3 eV can differ, since a flatter band nearby can outweigh that state.", "The rest of the states lies in shells that aren't named, such as most elements' outer s, or in no orbital, as between the atoms. Most metals' empty p shells aren't projected on, so their neighbours' counts and shares take in part of that weight.", "The empty d shell of Ba is projected on for the shares, and not for the counts.", "The d shells of Ba and Pa are wide enough to take in part of the neighbours' states, so their weight in the filled states can be too high.", "These states are calculated without spin–orbit coupling, which would split Ba 5p and Rb 4p.", "The remaining notes are on the crystal's structure and ground state.", "Few compounds of Pa have been made, so a missing competing phase is likelier than usual.", "The gap in r²SCAN+rVV10 is typically 20 to 30% too narrow, by our tests.", "With spin–orbit coupling a gap in r²SCAN+rVV10 is usually too narrow, so it needn't be nearer the real one than the gap without."], "values": {"filled_shells": {"Rb 4p": {"electrons_per_atom": 6.0, "centre_eV": -9.95, "lower_mark_eV": -10.3, "upper_mark_eV": -9.8}, "Ba 5p": {"electrons_per_atom": 6.0, "centre_eV": -12.67, "lower_mark_eV": -12.9, "upper_mark_eV": -11.9}, "Pa 6d": {"electrons_per_atom": 2.9, "centre_eV": null, "lower_mark_eV": null, "upper_mark_eV": -1.6}, "Pa 5f": {"electrons_per_atom": 1.7, "centre_eV": -1.3, "lower_mark_eV": -3.4, "upper_mark_eV": -0.6}, "S 3p": {"electrons_per_atom": 4.7, "centre_eV": -1.65, "lower_mark_eV": -3.2, "upper_mark_eV": -0.5}}, "shares_within_0.3_eV_of_the_valence_band_top_percent": {"S 3p": 93, "Ba 5d": 2, "Pa 5f": 2, "Pa 6d": 1, "the rest": 2}, "shares_within_0.3_eV_of_the_conduction_band_bottom_percent": {"Pa 5f": 85, "Pa 6d": 8, "Ba 5d": 3, "S 3p": 2, "the rest": 3}, "shares_of_the_highest_filled_state_percent": {"S 3p": 97, "Ba 5d": 1, "Pa 5f": 1, "the rest": 1}, "shares_of_the_lowest_empty_state_percent": {"Pa 6d": 67, "Pa 5f": 21, "Ba 5d": 9, "the rest": 3}}, "structure": {"cell": {"a": 5.232, "c": 15.962}, "sites": [["Rb", "2a", 0, 0, 0], ["Ba", "2a", 0, 0, 0.2844], ["Pa", "2a", 0, 0, 0.6394], ["S", "2a", 0, 0, 0.4795], ["S", "2a", 0, 0, 0.8015], ["S", "4b", 0, 0.5, 0.1496]], "relaxed_in": "r²SCAN+rVV10", "starting_structure": "a calculated one from the Alexandria database"}, "ground_state": {"method": "r²SCAN+rVV10", "program": "our DFT code", "energy_above_hull_meV_per_atom": 22, "magnetic_order": "none"}, "notes_on_the_results": {"notes": ["Part of Pa 6d lies far down, among the s bands, which pull its lower mark down to −11.8 eV, and can pull its centre too, which comes out at −4.43 eV, so neither is given as a value.", "The highest energy at which Rb 4p holds most of the states is −9.77 eV, and the next band begins 5.70 eV above that. The highest energy at which Ba 5p holds most of the states is −12.57 eV, and the next band begins 0.30 eV above that."]}, "run_times": {"this_property": ["Our DFT code, r²SCAN+rVV10 single point with density of states, 2 runs (7 atoms, 5×5×5 k-mesh, 11×11×11 k-mesh for the density of states): 27 to 30 s each on 16 vCPUs (Intel Xeon).", "Of these, the runs added for the analysis of the shells (methods run: r²SCAN+rVV10) used 8.0 vCPU-minutes.", "Of these, the runs added for the analysis of the band edges (methods run: r²SCAN+rVV10) used 7.2 vCPU-minutes.", "A calculation may also rest on runs that weren't added for it."]}}